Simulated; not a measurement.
{"formula": "PdSe2", "space_group": "P-3m1", "property": "optical response and colour of a metal", "method": {"name": "r²SCAN+rVV10", "program": "dft", "known_error": "In our tests on 21 metals, its reflectance near 633 nm missed the measured one by 4 percentage points in the median, but by 19 to 28 in copper, TiN and AuAl₂, and in an earlier test by 38 in VN."}, "notes": ["The spectrum is that of independent particles, without local fields or spin–orbit coupling. The free electrons' damping isn't calculated, but taken as 0.1 eV. The transitions between bands are smeared by 0.1 eV, and their lifetimes, which would smooth peaks and dips, are left out.", "A reflectance is a flat surface's at normal incidence, and the colour is that of its mirror reflection in daylight. They and ε are means over polarisations. The film is free-standing and has that mean ε, and the sunlight is AM1.5G. The sphere is far smaller than the wavelength, and a value for a range is a mean over photon energy.", "Local fields would change ε most for light polarised perpendicular to its layers.", "The lowest plasmon is taken as the first energy at which ε₁ rises through zero with an ε₂ under 2, or under 5 if that zero is sharp. The strongest peak of energy loss can lie far higher."], "values": {"unscreened_plasma_energy_of_free_electrons_eV": 4.52, "least_unscreened_plasma_energy_over_polarisations_eV": 4.22, "polarisation_of_plasmon_and_onset": "across c", "lowest_plasmon_eV": 5.53, "interband_onset_eV": null, "reflectance_percent": {"450 nm": 70, "550 nm": 71, "633 nm": 66, "650 nm": 66}, "permittivity_at_633_nm": {"ε1": -9.2, "ε2": 31}, "interband_ε2": {"0.5 eV": 48, "0.75 eV": 55, "1 eV": 49, "1.25 eV": 41, "1.5 eV": 34, "2 eV": 31, "3 eV": 8.5, "5 eV": 2.4}, "plasmonic_quality_−ε1/ε2_at_633_nm": 0.29, "colour_CIELAB": {"L*": 87, "a*": -2, "b*": 0, "C*": 2}, "sunlight_absorbed_by_an_opaque_piece_percent": 32, "daylight_through_a_10_nm_film_percent": 16, "width_of_hyperbolic_range_eV": 0.0, "absorption_of_a_small_sphere_in_water_um2_per_um3": {"400 to 700 nm": 13, "700 to 1350 nm": 3.8}, "mean_interband_ε2_from_800_to_2500_nm": 46}, "structure": {"cell": {"a": 3.75, "c": 4.896}, "sites": [["Pd", "1a", 0, 0, 0], ["Se", "2d", "1/3", "2/3", 0.2646]], "relaxed_in": "r²SCAN+rVV10", "starting_structure": "a calculated one from the Alexandria database"}, "ground_state": {"method": "r²SCAN+rVV10", "program": "dft", "energy_above_hull_meV_per_atom": 0, "magnetic_order": "none"}, "notes_on_the_results": {"notes": ["The free electrons' plasma energy is 4.52 eV (4.7 across c and 4.2 along c). The plasmon is given for light polarised across c, since no other principal axis has a lower one. That polarisation's ε₁ first rises through zero at 0.64 eV, but with an ε₂ of 60 that is too damped to count as a plasmon. The lowest zero that is sharp, or has little loss, is the plasmon at 5.53 eV. By axis, the lowest plasmons are: 5.53 eV (a zero at 0.64 eV is too damped) across c and 6.27 eV (a zero at 1.17 eV is too damped) along c.", "Up to 8 eV, the mean ε₂ of the transitions between bands has local peaks of 57 at 0.8 eV and 5.9 at 4.2 eV. For light polarised across c, the ε₂ of the transitions between bands is already over 1 at 0.3 eV, the lowest energy that is looked at, so no onset is given. A clear window, in which it stays under 1 just above the plasmon, is looked for only where the plasmon lies under 5 eV.", "At 633 nm, depending on the polarisation, it reflects 69% across c and 62% along c, a contrast of 7 points.", "Between 0.5 and 5 eV, a small sphere of it in water absorbs with its most prominent peak at 4.88 eV, where its cross-section for each volume is 170 μm² per μm³ and ε is −2.4 + 2.2i for the polarisation that absorbs most. The sphere's plasmon needs ε₁ near −3.5 and a small ε₂.", "From 1.17 eV to 1.90 eV, ε₁ is negative for one polarisation and positive for another, and that is the widest of several such stretches. But to count as hyperbolic it has to be larger in size than ε₂ in both, and no such range is 0.05 eV wide. Within that stretch it comes nearest at 1.40 eV, where ε is −12 + 40i across c and 4.2 + 29i along c."]}, "run_times": {"this_property": ["r²SCAN+rVV10 single point with independent-particle optics (3 atoms, 1,152 k-points, 50 bands, k·p interpolation between the k-points): 34 s on 4 vCPUs (AMD EPYC)."]}}